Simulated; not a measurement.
{"formula": "BiMg30NiO32", "space_group": "Pmmm", "property": "relaxed structure and formation energy", "method": {"name": "r²SCAN+U (U = 2.4 eV on Ni)", "program": "dft", "known_error": "On oxides and halides with a U in our tests, it missed measured formation enthalpies by 0.03 eV per atom and volumes by 1% on average. Its competing phases and elements may have used any of our builds. Put on one zero, their energies agreed within 0.13 meV per atom in nine of ten, but about one magnetic run in fifty ended in another state."}, "notes": ["A learned potential took the relaxation's first steps, and DFT finished it. No distortion of lower symmetry was looked for, except any that an order of spins or orbitals brings, so the crystal may be unstable against one.", "The values with spin–orbit coupling rest on a further run, with no atom moved and the spins started along c. All the others leave it out.", "The hull is built from a list of measured and predicted phases of these elements, in the same method. Most of those were relaxed by a learned potential and then loosely by DFT, which in a few left the potential's cell as it was.", "The energies of the metals with a U, and of O₂, F₂ and Cl₂, each have a shift that is fitted to measured formation enthalpies.", "A label such as Mg1 counts that element's sites, in the structure's order.", "The formation energy is relative to rhombohedral Bi, hcp Mg, Ni's fitted energy and O₂'s fitted energy.", "In our tests on oxides, the gap in r²SCAN with a U missed measured ones by 0.5 eV on average, and was about as often too wide as too narrow.", "With spin–orbit coupling a gap in r²SCAN+U is usually too narrow, so it needn't be nearer the real one than the gap without.", "r²SCAN+U can choose the wrong magnetic order, or give one to a crystal that really has none.", "With a U, an order of the d orbitals can distort a crystal far more than it really does."], "caution": "Some of these results are doubtful; see the notes after them.", "structure": {"cell": {"a": 8.484, "b": 8.522, "c": 8.53}, "sites": [["Bi", "1a", 0, 0, 0], ["Mg", "1b", 0.5, 0, 0], ["Mg", "1c", 0, 0, 0.5], ["Mg", "1d", 0.5, 0, 0.5], ["Mg", "1e", 0, 0.5, 0], ["Mg", "1g", 0, 0.5, 0.5], ["Mg", "1h", 0.5, 0.5, 0.5], ["Mg", "4u", 0, 0.2585, 0.2568], ["Mg", "4v", 0.5, 0.2539, 0.2486], ["Mg", "4w", 0.2584, 0, 0.257], ["Mg", "4x", 0.2546, 0.5, 0.2494], ["Mg", "4y", 0.2614, 0.2601, 0], ["Mg", "4z", 0.252, 0.2519, 0.5], ["Ni", "1f", 0.5, 0.5, 0], ["O", "2i", 0.2656, 0, 0], ["O", "2j", 0.2511, 0, 0.5], ["O", "2k", 0.2451, 0.5, 0], ["O", "2l", 0.2474, 0.5, 0.5], ["O", "2m", 0, 0.2665, 0], ["O", "2n", 0, 0.2517, 0.5], ["O", "2o", 0.5, 0.2368, 0], ["O", "2p", 0.5, 0.2478, 0.5], ["O", "2q", 0, 0, 0.2671], ["O", "2r", 0, 0.5, 0.253], ["O", "2s", 0.5, 0, 0.2549], ["O", "2t", 0.5, 0.5, 0.2669], ["O", "8A", 0.2491, 0.2493, 0.2491]], "relaxed_in": "r²SCAN+U (U = 2.4 eV on Ni)", "before_relaxation": {"source": "a calculated one from the Materials Project", "space_group": "P4/mmm", "cell": {"a": 8.625, "c": 8.566}, "sites": [["Bi", "1a", 0, 0, 0], ["Mg", "1b", 0, 0, 0.5], ["Mg", "1d", 0.5, 0.5, 0.5], ["Mg", "2e", 0, 0.5, 0.5], ["Mg", "2f", 0, 0.5, 0], ["Mg", "4j", 0.261, 0.261, 0], ["Mg", "4k", 0.2519, 0.2519, 0.5], ["Mg", "8s", 0.2585, 0, 0.2565], ["Mg", "8t", 0.2531, 0.5, 0.2481], ["Ni", "1c", 0.5, 0.5, 0], ["O", "2g", 0, 0, 0.2671], ["O", "2h", 0.5, 0.5, 0.258], ["O", "4i", 0, 0.5, 0.2548], ["O", "4l", 0.2652, 0, 0], ["O", "4m", 0.2516, 0, 0.5], ["O", "4n", 0.2363, 0.5, 0], ["O", "4o", 0.2492, 0.5, 0.5], ["O", "8r", 0.2494, 0.2494, 0.2494]]}}, "values": {"formation_energy_eV_per_atom": -2.851, "energy_above_hull_meV_per_atom": 81, "band_gap_eV": 1.25, "density_g_per_cm3": 4.06, "volume_Å3_per_atom": 9.64, "magnetic_order": "ferromagnetic", "kind_of_order_is_decided_in_this_method": false, "net_moment_μB_per_formula_unit": 1.0, "formation_energy_with_spin_orbit_eV_per_atom": -2.843, "band_gap_with_spin_orbit_eV": 0.78, "dimensions_of_bonding": 3, "is_polar": false, "nearest_neighbours_Å": {"Mg–O": 1.99, "Ni–O": 2.16, "Bi–O": 2.25}, "neighbours": {"Bi": "6 O (2 at 2.25, 2 at 2.27 and 2 at 2.28 Å) [BiO₆ octahedron]", "Mg1 and Mg4": "6 O at 1.99 to 2.17 Å [MgO₆ octahedron]", "Mg2, Mg3, Mg5 and Mg6": "6 O at 1.99 to 2.15 Å [MgO₆ octahedron]", "Mg7, Mg8, Mg9, Mg10, Mg11 and Mg12": "6 O at 2.03 to 2.22 Å [MgO₆ octahedron, angles 83 to 99°]", "Ni": "6 O (2 at 2.16, 2 at 2.24 and 2 at 2.28 Å) [NiO₆ octahedron]", "O1, O5 and O9": "5 Mg at 1.99 to 2.22 Å and 1 Bi at 2.25 to 2.28 Å", "O2, O4, O6, O8, O10, O11 and O13": "6 Mg at 2.05 to 2.17 Å", "O3, O7 and O12": "5 Mg at 1.99 to 2.13 Å and 1 Ni at 2.16 to 2.28 Å"}, "shortest_distances_of_other_pairs_Å": {"Mg–Ni": 2.88, "Mg–Mg": 2.92, "Bi–Mg": 3.1}, "lowest_mixture_of_other_formulas": [{"formula": "MgO", "space_group": "Fm-3m", "share_of_atoms": 0.844, "formation_energy_eV_per_atom": -3.047, "structure_is_from": "the Materials Project"}, {"formula": "Mg3NiO4", "space_group": "Pm-3m", "share_of_atoms": 0.125, "formation_energy_eV_per_atom": -2.607, "structure_is_from": "the Materials Project"}, {"formula": "Bi2O3", "space_group": "P2_1/c", "share_of_atoms": 0.026, "formation_energy_eV_per_atom": -1.373, "structure_is_from": "the Materials Project"}, {"formula": "Bi", "share_of_atoms": 0.005}], "energy_above_that_mixture_meV_per_atom": 81}, "notes_on_the_results": {"notes": ["The crystal's structure is within 0.1 Å of space group P4/mmm.", "The crystal's relaxation began in space group P4/mmm with 64 atoms in the primitive cell, and didn't keep that symmetry.", "Through its 6 O, Bi shares edges with 12 Mg, and corners with 6 Mg. Through its 6 O, each Mg shares edges with 0 to 1 Bi, 10 to 12 Mg and 0 to 1 Ni, and corners with 0 to 2 Bi, 2 to 6 Mg (Mg–O–Mg 169 to 180°) and 0 to 2 Ni. Through its 6 O, Ni shares edges with 12 Mg, and corners with 6 Mg.", "No other structure of this formula was found to lie lower.", "The magnetic order is undecided, since the lowest states are too close to rank with confidence. The spins lie 8.5 Å or more apart and hardly couple, so they would be paramagnetic at all but the lowest temperatures.", "Occupations of the d shells' natural orbitals, out of 1 for each spin, with U = 2.4 eV on Ni: Ni, majority 1.00, 0.99 × 3, 0.98 and minority 0.99, 0.98 × 2, 0.97, 0.07.", "The electrons with a U may settle in several states, and this is the lowest that a search found in this cell. The orbitals with a U have less symmetry than the starting structure, and the atoms were free to follow.", "Whether the band gap is direct is left open, since the calculated cell is nearly 32 copies of a smaller one, whose bands it folds together.", "Its band edges weren't searched for again with spin–orbit coupling, so its gap with that may be too wide."]}, "run_times": {"relaxation_and_ground_state": ["The learned potential PET-OMat, first guess at the structure, which DFT may not use (64 atoms): 7 s on 4 vCPUs (AMD EPYC).", "r²SCAN+U single point, 17 runs: from 7 s (64 atoms, 3×3×3 k-mesh, light settings) to 1.7 min (128 atoms, 36 k-points, spin-polarised) on 16 vCPUs, summing to 8.6 min.", "r²SCAN+U search for the lowest filling of the orbitals (64 atoms, 4 k-points, spin-polarised, light settings): 2.4 min on 16 vCPUs (Intel Xeon).", "r²SCAN+U search for the lowest filling of the orbitals, 2 runs (64 atoms, 4 k-points, spin-polarised, light settings): 1.8 to 3.2 min each on 4 vCPUs (Intel Xeon).", "r²SCAN+U relaxation, 5 runs (64 atoms, spin-polarised): from 36 s (3×3×3 k-mesh, 2 steps) to 64 s (3×3×3 k-mesh, 6 steps) on 16 vCPUs (Intel Xeon), summing to 4.1 min.", "r²SCAN+U single point with band energies, 3 runs (64 atoms, spin-polarised): from 35 s (3×3×3 k-mesh, bands at 12 k-points) to 89 s (72 k-points, bands at 43 k-points) on 16 vCPUs (Intel Xeon), summing to 3.2 min.", "r²SCAN+U+SOC single point with band energies (64 atoms, 3×3×3 k-mesh, bands at 12 k-points): 2.5 min on 16 vCPUs (Intel Xeon).", "Together these used 5.9 vCPU-hours."]}}